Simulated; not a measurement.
{"formula": "K2CuBr2Cl", "space_group": "Cmcm", "property": "band gap", "method": {"name": "HSE06, without phonons or spin–orbit coupling, but for the values that name the coupling", "program": "dft", "known_error": "In our tests on 80 compounds of Cu or Ag, HSE06 missed the measured gap by 0.35 eV on average, and was usually too narrow."}, "notes": ["The remaining notes are on the crystal's structure and ground state.", "r²SCAN binds monovalent Cu in halides too weakly against divalent Cu and the metal, by 0.3 to 0.5 eV for each Cu atom in our tests against measurement. So it makes the real CuCl, CuBr and CuI unstable, and halides with less Cu too stable."], "caution": "The crystal's structure or ground state is in some doubt; see the notes after the results.", "values": {"band_gap_eV": 3.26, "gap_type": "direct", "valence_top_at": "Γ", "conduction_bottom_at": "Γ", "least_direct_gap_eV": 3.26, "band_gap_with_spin_orbit_eV": 3.25}, "structure": {"cell": {"a": 15.331, "b": 6.899, "c": 6.915}, "sites": [["K", "8g", 0.1393, 0.2048, 0.25], ["Cu", "4c", 0, 0.7543, 0.25], ["Br", "8g", 0.1506, 0.6714, 0.25], ["Cl", "4a", 0, 0, 0]], "relaxed_in": "r²SCAN+rVV10", "starting_structure": "a calculated one from the Alexandria database"}, "ground_state": {"method": "r²SCAN+rVV10", "program": "dft", "energy_above_hull_meV_per_atom": 71, "band_gap_eV": 2.0, "magnetic_order": "none"}, "notes_on_the_results": {"notes": ["The gap with spin–orbit coupling is HSE06's, less the 0.01 eV that the coupling takes from the gap in r²SCAN on this structure.", "The remaining notes are on the crystal's structure and ground state.", "The crystal's relaxation moved far from the starting structure.", "The crystal's relaxation began in space group Cmc2_1 with 12 atoms in the primitive cell, and ended within 0.03 Å of the higher symmetry of space group Cmcm."]}, "run_times": {"this_property": ["HSE06 single point with band energies (12 atoms, 36 k-points, bands at 3 k-points): 24 s on 16 vCPUs (Intel Xeon).", "r²SCAN single point, 2 runs (12 atoms): 15 s (36 k-points) and 28 s (120 k-points) on 4 vCPUs (Intel Xeon).", "r²SCAN single point with band energies (12 atoms, 36 k-points, bands at 51 k-points): 20 s on 16 vCPUs (Intel Xeon).", "r²SCAN single point with band energies (12 atoms, 36 k-points, bands at 4 k-points): 18 s on 4 vCPUs (Intel Xeon).", "r²SCAN+SOC single point with band energies (12 atoms, 36 k-points, with a search for the band edges over many further k-points): 19 s on 16 vCPUs (Intel Xeon).", "Together these used 21 vCPU-minutes.", "Of these, the runs added for a study of the band edges with spin–orbit coupling (methods run: r²SCAN, r²SCAN+SOC) used 14 vCPU-minutes.", "A calculation may also rest on runs that weren't added for it."]}}